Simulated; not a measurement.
{"formula": "In2Rh3O8", "space_group": "C2/m", "property": "magnetic ground state among collinear orders", "method": {"name": "r²SCAN", "program": "dft", "known_error": "On oxides and halides that come out as metals without a U in our tests, it told rightly whether a magnet has a net moment or is an antiferromagnet in 25 of 44, and gave moments to 32 of 38 that have no magnetic order. Its competing phases and elements may have used any of our builds. Put on one zero, their energies agreed within 0.13 meV per atom in nine of ten, but about one magnetic run in fifty ended in another state."}, "notes": ["The moments are spins alone, and a site's is that within a sphere whose radius is about 0.4 of its atom's shortest bond.", "A label such as Rh1 counts that element's sites, in the structure's order.", "Without a U, r²SCAN can turn an insulating oxide or halide with moments into a metal.", "r²SCAN can give a metal moments that are too large, or that the real one lacks, and can choose the wrong order."], "caution": "Some of these results are doubtful; see the notes after them.", "structure": {"cell": {"a": 10.692, "b": 6.047, "c": 5.06, "beta": 109.23}, "sites": [["In", "4i", 0.2795, 0, 0.8452], ["Rh", "2a", 0, 0, 0], ["Rh", "4h", 0, 0.2538, 0.5], ["O", "4i", 0.1065, 0, 0.4183], ["O", "4i", 0.3935, 0, 0.575], ["O", "8j", 0.1199, 0.2233, 0.9001]], "relaxed_in": "r²SCAN", "starting_structure": "a calculated one from the Alexandria database"}, "values": {"magnetic_order": "ferromagnetic", "kind_of_order_is_decided_in_this_method": true, "net_moment_μB_per_formula_unit": 1.0, "magnetisation_T": 0.075, "site_moments_μB": {"Rh1": 0.08, "Rh2": 0.23, "O2": 0.12}, "spin_polarisation_at_fermi_level_percent": -98, "whole_band_gap_of_the_insulating_spin_eV": 1.47, "list_of_orders": [{"order": "parallel spins", "energy_meV_per_magnetic_atom": 0}, {"order": "spins opposed in none of the Rh2–Rh2 pairs at 3.07 Å, none at 5.06 Å and all at 5.35 Å", "energy_meV_per_magnetic_atom": 4.1}, {"order": "spins opposed in all of the Rh2–Rh2 pairs at 3.07 Å, none at 5.06 Å and half at 5.35 Å", "energy_meV_per_magnetic_atom": 4.9}, {"order": "spins opposed in all of the Rh2–Rh2 pairs at 3.07 Å, all at 5.06 Å and half at 5.35 Å", "energy_meV_per_magnetic_atom": 12.3}]}, "ground_state": {"method": "r²SCAN", "program": "dft", "energy_above_hull_meV_per_atom": 50}, "notes_on_the_results": {"notes": ["By their coarse meshes of k-points, the list's energies can be several meV off.", "The polarisation is averaged over about 0.1 eV, and is negative since it favours the minority spin.", "This is the lowest state found from ten collinear starts. The list's distances and energies, per magnetic atom, are from rougher runs with fewer k-points, on the structure relaxed from parallel spins. With the full k-points, and relaxed only where that promised a gain, the best other state lies 4.1 meV per magnetic atom higher. The list leaves out the state without moments, which lies at +31. The atoms that count as magnetic here are 2/3 of the Rh.", "It is a half-metal, with its gap in the majority spin."]}}